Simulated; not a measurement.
{"step": "C2H2* → CHC* + H*", "face": "Rh(100)", "about": "Part of a network of reactions for the thermal atomic layer deposition of Rh on itself. The slab was cut from the crystal at rev-vdW-DF2's lattice (a = 3.811 Å), and is 7.6 Å thick, with its lowest 60% of atoms held. In rev-vdW-DF2 its surface energy is 14% above that of the lowest face that was tried, (111). In rev-vdW-DF2's tests of this slab with Cl, CO and an adatom, a finer k-mesh than the energies' moved an energy of adsorption by up to 0.01 eV (0.6%), a wider cell (where the site was the same) by 0.007 eV (0.4%), and more held layers by 0.02 eV (1.1%), where the percentages are of those energies' mean size.", "method": "Plane-wave PAW DFT in our DFT code. rev-vdW-DF2 made the structures and vibrations, from starts that learned potentials proposed, and r²SCAN+rVV10, optB88-vdW and RPBE are single points on those structures. optB88-vdW is close kin to rev-vdW-DF2, so their agreement shows little, and RPBE has no dispersion, so it binds large fragments too weakly. A star marks what is adsorbed. Each fragment is alone in its cell on a clean face, where a film that grows is crowded and rough. Energies are electronic, with no zero-point energy unless they say so. The slab is Rh80, with its lowest 48 atoms held, in a cell of 1.16 nm² by 22.5 Å, with a dipole correction. Its k-mesh is 2×2 shifted for structures and 3×3 for energies, which are extrapolated from a Gaussian smearing of 0.2 eV. Each energy had a search for lower electronic states. rev-vdW-DF2's also tested for a magnet, and the other methods have spin only where it found one. Wavenumbers are with the slab held still, so by the reduced mass the stretch of a bond to one of its atoms is too low, by up to about half where that atom is much the lighter. Reactants and products are each at their lowest found, and apart, from runs that aren't among those timed here. Free molecules and solids were relaxed in rev-vdW-DF2 too, in cells and meshes of their own, and each method has one cutoff for them and the slab. Atoms count as bonded within 1.22 times the sum of their covalent radii plus 0.1 Å, and hollows of different stacking aren't told apart.", "search": "The learned potential PET-MAD began 18 scans and 40 guesses with the bonds half made, and refined the lowest, which it also tried at 24 other places. Another learned potential climbed from 32 copies of the lowest tops. DFT tried 2 of the lowest paths, and a lower one may exist. Moves between sites and conformers are taken to be faster than the step. One calculator jumped between all these structures, which is the likely cause of any warning on its trajectory's energy.", "known_errors": ["Against 15 barriers of small molecules on Ru, Rh, Ir and NiAl, derived from measurements (three are those of functionals that match molecular beams, one of them RPBE), the mean absolute error was 0.41 eV (46% of the mean size) in rev-vdW-DF2, 0.50 (55%) in r²SCAN+rVV10, 0.35 (39%) in optB88-vdW and 0.16 (18%) in RPBE. On average rev-vdW-DF2 put the 7 from the gas 0.56 eV (77%) too low, the 5 splittings on the surface 0.29 eV (31%) too low and the 3 recombinations 0.28 eV (22%) too high. In rev-vdW-DF2, 29 differences between them of over 0.2 eV (0.87 on average) were 58% off, and 86% had the right sign. So rev-vdW-DF2 missed our pass mark (0.2 eV and 25%, with differences under 50% off and 85% right in sign). RPBE met it. Trends between faces are barely tested. No measured case had a halogen, a precursor or a large ligand, or was on Mo or a silicide.", "A random 162 steps were searched again on PET-MAD alone, about three times as hard and from another seed. In rev-vdW-DF2 its top was over 0.1 eV lower (about 14% of a typical barrier) in 24, and that much higher in 11. Only 10 of the lower ones were converged saddles that lead to the products, and those were at most 0.5 eV lower.", "As a test of the program alone, VASP made r²SCAN+rVV10 single points on the same structures for 1099 steps of smaller fragments without spin. Its barriers differed from our DFT code's by a mean 0.004 eV (0.6% of their mean size), and by at most 0.03."], "outcome": "The top is a saddle that was converged on DFT's forces, with a negative curvature along its mode. DFT relaxations from its two sides gave the structures before and after it. Those could stop at 0.05 eV/Å, so either may be a shelf and no true minimum.", "top_above_the_reactants_eV": {"rev-vdW-DF2": 0.79, "r²SCAN+rVV10": 0.75, "optB88-vdW": 0.86, "RPBE": 0.84, "range": "0.11 eV, 14% of their mean size (0.11 eV without RPBE)"}, "top_above_the_free_molecule_eV": {"rev-vdW-DF2": -2.55, "r²SCAN+rVV10": -2.91, "optB88-vdW": -2.34, "RPBE": -1.72, "range": "1.19 eV, 50% of their mean size (0.57 eV without RPBE)", "signs": "agree"}, "reaction_energy_eV": {"rev-vdW-DF2": 0.09, "r²SCAN+rVV10": -0.01, "optB88-vdW": 0.17, "RPBE": 0.16, "range": "0.18 eV, 167% of their mean size (0.18 eV without RPBE)", "signs": "too near zero to tell"}, "rates": {"about": "By transition-state theory, at kT/h over the highest in free energy of the top and the two sides, with no tunnelling, diffusion or count of equivalent paths. Where two fragments meet, a constant is per site, and is to be multiplied by both coverages. The adsorbate's atoms vibrate harmonically on a rigid slab, with imaginary modes and those under 50 cm⁻¹ raised to that, which understates the entropy of what is loosely bound.", "°C": [200, 300, 400], "forward": {"rev-vdW-DF2_zero_point_change_to_the_top_eV": -0.15, "rev-vdW-DF2_prefactor_over_the_top_at_300_°C_per_s": "1.4e+13", "log10_rate_constant_per_s": {"rev-vdW-DF2": [6.3, 7.5, 8.4], "r²SCAN+rVV10": [6.7, 7.9, 8.7], "optB88-vdW": [5.5, 6.9, 7.9], "RPBE": [5.7, 7.1, 8.1], "range": [1.2, 1.0, 0.8], "range_without_RPBE": [1.2, 1.0, 0.8]}}, "backward": {"rev-vdW-DF2_zero_point_change_to_the_top_eV": -0.01, "rev-vdW-DF2_prefactor_over_the_top_at_300_°C_per_s": "5.9e+12", "log10_rate_constant_per_s": {"rev-vdW-DF2": [5.5, 6.8, 7.7], "r²SCAN+rVV10": [4.8, 6.2, 7.2], "optB88-vdW": [5.4, 6.7, 7.7], "RPBE": [5.6, 6.9, 7.8], "range": [0.8, 0.7, 0.6], "range_without_RPBE": [0.7, 0.6, 0.5]}}, "from_the_gas": {"about": "Of an ideal gas that is trapped at every collision, and then either leaves or takes this step, on 15 sites a nm².", "collisions_per_site_and_s_at_10_Pa": [16000.0, 14000.0, 13000.0], "log10_chance_per_collision": {"rev-vdW-DF2": [0.0, 0.0, 0.0], "r²SCAN+rVV10": [0.0, 0.0, 0.0], "optB88-vdW": [0.0, 0.0, 0.0], "RPBE": [0.0, 0.0, 0.0], "range": [0.0, 0.0, 0.0], "range_without_RPBE": [0.0, 0.0, 0.0]}}}, "in_rev-vdW-DF2": {"apart": {"C2H2*": "C to 2 Rh (×2)", "CHC*": "C to 4 Rh; C to 2 Rh", "H*": "H to 2 Rh"}, "along_the_path": {"before": {"eV_against_the_top_on_the_structures_mesh": -0.75, "parting_C3–H4_Å": 1.1, "bonded": "C to 2 Rh (×2)"}, "top": {"eV_against_the_top_on_the_structures_mesh": 0.0, "parting_C3–H4_Å": 1.54, "bonded": "C to 2 Rh; C to 4 Rh; H to 1 Rh"}, "after": {"eV_against_the_top_on_the_structures_mesh": -0.68, "parting_C3–H4_Å": 2.99, "bonded": "C to 2 Rh; C to 4 Rh; H to 2 Rh"}}, "at_the_top": {"bonds_to_the_slab_Å": {"C1–Rh(s)": [2.04, 2.1], "C3–Rh(s)": [1.98, 2.01, 2.34, 2.49], "H4–Rh(s)": [1.64]}, "own_bonds_Å": {"C1–H2": 1.09, "C1–C3": 1.38}, "bader_charge_e": -0.39, "bader_charges_e": {"C1": -0.22, "H2": 0.11, "C3": -0.3, "H4": 0.02}, "work_function_eV": {"clean": 5.37, "with_it": 5.13}, "d_band_centre_of_the_bonded_atoms_when_clean_eV": -1.69, "largest_move_of_a_slab_atom_Å": 0.2, "wavenumbers_cm-1": "801i 211 306 371 409 453 536 658 896 1276 1784 3082", "structure_Å": "C1 0.00 0.00 1.59; H2 -0.42 -0.03 2.60; C3 1.28 -0.16 1.10; H4 2.17 -1.24 1.76; Rh(s) -0.43 -1.40 0.09; Rh(s) -0.45 1.31 0.09; Rh(s) 2.39 -1.50 0.16; Rh(s) 2.28 1.27 0.09"}}, "notes": ["No barrier was sought between the gas and its adsorbed state."], "run_times": ["a search for a fragment's poses with the learned potential PET-MAD (84 atoms): 251 s on 16 vCPUs (Intel Xeon).", "a search for a step's saddles with the learned potential PET-MAD (84 atoms): 566 s on 16 vCPUs (Intel Xeon).", "rev-vdW-DF2 search for a saddle and its ends in our DFT code, with the learned potential PET-MAD choosing the steps (84 atoms): 1,144 s on 16 vCPUs (Intel Xeon).", "rev-vdW-DF2 relaxation of a slab in our DFT code (80 atoms): 67 s on 16 vCPUs (Intel Xeon).", "rev-vdW-DF2 single point on a slab in our DFT code, with a search for lower electronic states, 3 runs (80 to 84 atoms): 26 to 531 s each on 16 vCPUs (AMD EPYC).", "r²SCAN+rVV10 single point on a slab in our DFT code, with a search for lower electronic states, 2 runs (80 to 84 atoms): 309 to 364 s each on 16 vCPUs (Intel Xeon).", "optB88-vdW single point on a slab in our DFT code, with a search for lower electronic states, 2 runs (80 to 84 atoms): 78 to 98 s each on 16 vCPUs (Intel Xeon).", "RPBE single point on a slab in our DFT code, with a search for lower electronic states, 2 runs (80 to 84 atoms): 41 to 48 s each on 16 vCPUs (AMD EPYC, Intel Xeon).", "searches for saddles and their ends with a learned potential, and not DFT (84 atoms): 19 s on one shared H100.", "rev-vdW-DF2 force constants of an adsorbate by finite differences in our DFT code (84 atoms): 996 s on 16 vCPUs (Intel Xeon)."]}